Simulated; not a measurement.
{"formula": "Bi3SbO7", "space_group": "P-1", "property": "point defect", "of": {"defect": "interstitial Sb"}, "method": {"name": "DD-RSH-CAM supercell at one k-point, with the atoms held where r²SCAN left them after a search in PBEsol, and corrected for its size", "program": "Our DFT code for the hybrid's energies, with VASP 6.6.1 for the search and the defect's orbitals, our DFT code for the band gap and the permittivities, and pydefect 0.10.1 for the correction", "known_error": "This sort of defect wasn't checked systematically, but donors' levels deeper than 0.1 eV were 0.4 eV from measured ones on average, and anion vacancies' 0.2 eV. Those checks against measurement, and any on this hybrid's levels in the notes, took its energies from VASP, and weren't repeated with our DFT code's, which are used here."}, "notes": ["Charges from +3 to +1 were calculated, in a supercell of 66 atoms whose images lie 10.0 Å apart. There, at one mean-value k-point, away from Γ, VASP relaxed twelve defect structures with PBEsol, and then, with r²SCAN, the best at each charge that the defect held. A relaxation stops, often at its first step in the second functional, once it is predicted to gain under 4 meV more in the first or 8 meV in the second, and that gain is counted. One that runs out of steps may have up to 50 meV left. The size correction (after Kumagai and Oba) uses a static permittivity of 18 to 54 by axis.", "The search stops at a charge of +3, though the defect has more electrons to lose. So a level may be missing where the Fermi level is low.", "Only its likeliest places were calculated, so a lower one may have been missed. Only the nearest neighbours are listed, so longer bonds may be left out.", "In our tests on nine oxides of Zn, Cd or main-group metals, DD-RSH-CAM's gap was always wider than the measured one, by 0.7 eV on average. So this gap may be too wide, and levels may lie nearer one edge or both than is given.", "The remaining notes are on the crystal's structure and ground state.", "With spin–orbit coupling a gap in r²SCAN is usually too narrow, so it needn't be nearer the real one than the gap without."], "caution": "Some of these results are doubtful; see the notes after them.", "values": {"host_band_gap_eV": 4.18, "stable_charges": null, "transition_levels": [{"charges": "+3/+1", "above_valence_band_eV": 3.06, "below_conduction_band_eV": 1.12}, {"charges": "+1/0", "above_valence_band_eV": null, "below_conduction_band_eV": null}]}, "structure": {"cell": {"a": 6.643, "b": 7.032, "c": 7.62, "alpha": 73.5, "beta": 89.24, "gamma": 75.84}, "sites": [["Bi", "2i", 0.2611, 0.543, 0.3678], ["Bi", "2i", 0.2647, 0.4962, 0.8777], ["Bi", "2i", 0.4883, 0.009, 0.2557], ["Sb", "1a", 0, 0, 0], ["Sb", "1b", 0, 0, 0.5], ["O", "2i", 0.0942, 0.9279, 0.2687], ["O", "2i", 0.1118, 0.7026, 0.6189], ["O", "2i", 0.1141, 0.7017, 0.0355], ["O", "2i", 0.2738, 0.0576, 0.524], ["O", "2i", 0.2741, 0.0499, 0.9424], ["O", "2i", 0.4703, 0.3775, 0.1839], ["O", "2i", 0.4722, 0.3381, 0.6371]], "relaxed_in": "r²SCAN", "starting_structure": "a measured one from the Crystallography Open Database"}, "ground_state": {"method": "r²SCAN", "program": "our DFT code", "energy_above_hull_meV_per_atom": 0, "magnetic_order": "none"}, "notes_on_the_results": {"notes": ["VASP then ran DD-RSH-CAM on four of the defect's structures and on the perfect cell, with the atoms held. Those are the states that were stable in r²SCAN or might become so, and the hybrid hasn't tested any other charge. The valence-band top is the perfect cell's highest level, moved by r²SCAN's step from its k-point to the true top, and the gap of 4.2 eV is DD-RSH-CAM's by our DFT code. These values leave out spin–orbit coupling, which narrows the ground state's gap by 0.25 eV. DD-RSH-CAM's share of exact exchange falls from 100% at short range to 19% at long range, which is the inverse of the crystal's electronic permittivity, and is half way between at 0.4 Å. Our DFT code then ran each of VASP's DD-RSH-CAM supercells again, with its own PAW files, starting from VASP's spins, and sought no other spin. The hybrid's energies and forces, the potentials for its size corrections and the perfect cell's levels are all our DFT code's. VASP's runs give only the shapes and heights of the defect's orbitals, which decide whether a state counts, and the atoms' shares of the spin.", "The study in r²SCAN has these doubts. A separate search, for the crystal's doping limits, found this defect lower, with a formation energy at the valence-band top of −4.83 eV at a charge of +5. So which charges are stable isn't settled, nor is any level or energy that this undercuts. No charge more negative than +1 was calculated. The defect may rearrange again to take more carriers, so which of those are stable isn't known. The hybrid ran only on its structures, so a level beside a charge of +5 and 0 isn't settled here either.", "As the Fermi level rises through the gap, the defect's charge seems to go from +3 to +1, then 0. (+3/+1) lies 3.06 eV above the valence-band top and 1.12 eV below the conduction-band bottom. It takes more than one electron at once (negative U), and there the charge +2 lies 0.11 eV higher. (+1/0) isn't settled: at a charge of 0, its electron might trap itself in so polar a crystal, and no distortion that would trap it was calculated. It isn't known whether the defect can turn negative.", "Counting from the valence-band top, the study from r²SCAN's energies, in HSE06's gap of 3.5 eV, has (+3/+1) at 2.43 eV; (+1/0) not settled. That puts (+3/+1) 1.10 eV below HSE06's conduction-band bottom. Not all of that study's levels are settled.", "At a charge of +3, it has 4 O at 1.98 to 2.24 Å. At a charge of +1, it has 3 O at 2.02 to 2.15 Å, and one Bi atom has moved 1.5 Å away from it.", "At a charge of +3, DD-RSH-CAM leaves a force of 1.1 eV/Å, net of any in the perfect cell, on an atom, so that state might gain up to some tenths of an eV by relaxing.", "The remaining notes are on the crystal's structure and ground state.", "Without spin–orbit coupling, a wide gap in r²SCAN of an oxide of Bi is typically within about 10% of the measured edge of absorption."]}, "run_times": {"this_property": ["Our DFT code, r²SCAN DFPT permittivity and Born charges with their ground state (22 atoms, 48 k-points, further k-points of its own for the field's response): 4 s on one H100 GPU.", "Our DFT code, RPA@r²SCAN dielectric matrix at one q-point with its ground state (22 atoms, 2 k-points, 1,378 empty bands, 150 eV screening cutoff): 32 s on 16 vCPUs (AMD EPYC).", "Our DFT code, DD-RSH-CAM single point (22 atoms, 36 k-points): 2.4 min on 16 vCPUs (AMD EPYC).", "Our DFT code, DD-RSH-CAM's screened stand-in single point with band energies (22 atoms, 36 k-points, bands at 3 k-points): 6.4 min on 16 vCPUs (AMD EPYC).", "Our DFT code, r²SCAN single point (22 atoms, 36 k-points): 13 s on 4 vCPUs (Intel Xeon 6975P-C).", "Our DFT code, HSE06 single point with band energies (22 atoms, 36 k-points, bands at 3 k-points): 4.4 min on 16 vCPUs (AMD EPYC).", "Our DFT code, r²SCAN single point with band energies (22 atoms, 60 k-points, bands at 4 k-points): 10 s on 16 vCPUs (AMD EPYC).", "Our DFT code, r²SCAN DFPT Γ-point phonons, permittivity and Born charges with their ground state (22 atoms, 48 k-points, further k-points of its own for the field's response): 2.1 min on 16 vCPUs (AMD EPYC).", "pydefect, finite-size charge corrections, 30 runs: 2 to 6 s each on 4 vCPUs, summing to 89 s.", "Our DFT code, DD-RSH-CAM single point of a supercell, 5 runs (1 k-point): from 6.3 min (67 atoms) to 28 min (67 atoms, spin-polarised) on 4 vCPUs (Intel Xeon), summing to 66 min.", "Its runs, timed or not, include those on the perfect crystal, and the semilocal search for the defect's structures."]}}